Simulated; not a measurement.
{"formula": "BaMg6Ge2", "space_group": "P4/mmm", "property": "orbital make-up of the electronic states", "method": {"name": "r²SCAN, with Löwdin's projections of the states", "program": "our DFT code", "known_error": "In our tests on 61 crystals, our DFT code and VASP agreed within 0.05 eV on a centre and 1 point on a share nine times in ten, but another choice of orbitals often changes a share by 10 to 60% of itself, and typically moves a centre by 0.1 eV, or by 0.3 for an early metal's d and 0.7 for a metal's p."}, "notes": ["Our DFT code projects the states on free atoms' orbitals, made orthogonal by Löwdin's method, and our own script averages over energy, so counts and shares are approximate.", "A shell's centre is the mean energy of the middle 80% of its filled states, over all its element's atoms, and its marks are the means around their 10% and 90% points. Its count includes its share of the bonds, so a formally empty shell has one too.", "Energies are from the Fermi level, and states are counted down to −17 eV. A shell may have gaps between its marks, so its centre is a mean and needn't be a level. Weight in a distant band can pull a mark far out, and the centre too.", "Densities of states are of both spins, and are converged to about 5%, except beside narrow peaks and in dips. Those at the Fermi level are averaged over about 0.1 eV, so beside a steep edge they take in its tail.", "The empty d shell of Ba is projected on for the shares, and not for the counts.", "The d shell of Ba is wide enough to take in part of the neighbours' states, so its weight at the Fermi level can be too high.", "These states are calculated without spin–orbit coupling, which would split Ba 5p."], "caution": "Some of these results are doubtful; see the notes after them.", "values": {"filled_shells": {"Ba 5p": {"electrons_per_atom": 6.0, "centre_eV": -13.79, "lower_mark_eV": -13.9, "upper_mark_eV": -13.2}, "Ge 4s": {"electrons_per_atom": 1.7, "centre_eV": -8.3, "lower_mark_eV": -9.5, "upper_mark_eV": -3.8}, "Ge 4p": {"electrons_per_atom": 4.0, "centre_eV": -2.28, "lower_mark_eV": -5.0, "upper_mark_eV": -0.8}}, "states_at_the_fermi_level_per_eV_per_atom": 0.25, "mean_states_per_eV_per_atom_in_ranges_from_the_fermi_level": {"−1.5 to 0 eV": 0.38, "−0.3 to 0 eV": 0.26, "0 to 0.3 eV": 0.31, "0 to 1.5 eV": 0.39}, "shares_at_the_fermi_level_percent": {"Ge 4p": 22, "Ba 5d": 14, "Ge 4s": 3, "the rest": 61}, "states_at_the_fermi_level_per_eV_per_atom_of_its_element": {"Ba 5d": 0.33, "Ge 4s": 0.035, "Ge 4p": 0.25}}, "structure": {"cell": {"a": 4.578, "c": 10.285}, "sites": [["Ba", "1a", 0, 0, 0], ["Mg", "1b", 0, 0, 0.5], ["Mg", "1d", 0.5, 0.5, 0.5], ["Mg", "4i", 0, 0.5, 0.2851], ["Ge", "2h", 0.5, 0.5, 0.1335]], "relaxed_in": "r²SCAN", "starting_structure": "a calculated one from the Alexandria database"}, "ground_state": {"method": "r²SCAN", "program": "our DFT code", "energy_above_hull_meV_per_atom": 42, "magnetic_order": "none"}, "notes_on_the_results": {"notes": ["Within 1.5 eV of the Fermi level the density of states, per eV and atom and averaged over about 0.1 eV, is highest (0.56) at −1.15 eV. Within 1.5 eV of the Fermi level it is lowest (0.25) at −0.10 eV.", "The rest of the states lies in shells that aren't named, such as most elements' outer s, or in no orbital, as between the atoms. At the Fermi level it is so large that the named shells are a poor description. Most metals' empty p shells aren't projected on, so their neighbours' counts and shares take in part of that weight."]}, "run_times": {"this_property": ["Our DFT code, r²SCAN single point with density of states, 2 runs (9 atoms, 256 k-points, 1,372-point k-mesh for the density of states): 15 to 16 s each on 16 vCPUs (AMD EPYC).", "Of these, the runs added for the analysis of the shells (methods run: r²SCAN) used 4.3 vCPU-minutes.", "Of these, the runs added for the analysis of the Fermi level (methods run: r²SCAN) used 4.0 vCPU-minutes.", "A calculation may also rest on runs that weren't added for it."]}}